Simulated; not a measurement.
{"formula": "Ba4Ge3S9Cl2", "space_group": "P6_3", "property": "orbital make-up of the electronic states", "method": {"name": "r²SCAN+rVV10, with Löwdin's projections of the states", "program": "our DFT code", "known_error": "In our tests on 61 crystals, our DFT code and VASP agreed within 0.05 eV on a centre and 1 point on a share nine times in ten, but another choice of orbitals often changes a share by 10 to 60% of itself, and typically moves a centre by 0.1 eV, or by 0.3 for an early metal's d and 0.7 for a metal's p."}, "notes": ["Our DFT code projects the states on free atoms' orbitals, made orthogonal by Löwdin's method, and our own script averages over energy, so counts and shares are approximate.", "A shell's centre is the mean energy of the middle 80% of its filled states, over all its element's atoms, and its marks are the means around their 10% and 90% points. Its count includes its share of the bonds, so a formally empty shell has one too.", "Energies are from the valence-band top, and states are counted down to −17 eV. A shell may have gaps between its marks, so its centre is a mean and needn't be a level. Weight in a distant band can pull a mark far out, and the centre too.", "The shares of the highest filled and the lowest empty state are means over any states that are degenerate with them. Those within 0.3 eV can differ, since a flatter band nearby can outweigh that state.", "The rest of the states lies in shells that aren't named, such as most elements' outer s, or in no orbital, as between the atoms. Most metals' empty p shells aren't projected on, so their neighbours' counts and shares take in part of that weight.", "The empty d shell of Ba is projected on for the shares, and not for the counts.", "The d shell of Ba is wide enough to take in part of the neighbours' states, so its weight in the filled states can be too high.", "These states are calculated without spin–orbit coupling, which would split Ba 5p.", "The remaining notes are on the crystal's structure and ground state.", "The gap in r²SCAN+rVV10 is typically 20 to 30% too narrow, by our tests."], "values": {"filled_shells": {"Ba 5p": {"electrons_per_atom": 6.0, "centre_eV": -11.51, "lower_mark_eV": -12.1, "upper_mark_eV": -10.8}, "Ge 4s": {"electrons_per_atom": 1.2, "centre_eV": -9.6, "lower_mark_eV": -13.9, "upper_mark_eV": -5.5}, "Ge 4p": {"electrons_per_atom": 2.2, "centre_eV": null, "lower_mark_eV": null, "upper_mark_eV": -2.0}, "S 3p": {"electrons_per_atom": 4.8, "centre_eV": -1.46, "lower_mark_eV": null, "upper_mark_eV": -0.2}, "Cl 3p": {"electrons_per_atom": 5.8, "centre_eV": -2.34, "lower_mark_eV": -2.9, "upper_mark_eV": -1.5}}, "shares_within_0.3_eV_of_the_valence_band_top_percent": {"S 3p": 90, "Ba 5d": 4, "Cl 3p": 3, "the rest": 3}, "shares_within_0.3_eV_of_the_conduction_band_bottom_percent": {"S 3p": 38, "Ge 4s": 29, "Ba 5d": 15, "Ge 4p": 6, "the rest": 12}, "shares_of_the_highest_filled_state_percent": {"S 3p": 91, "Ba 5d": 3, "Cl 3p": 3, "the rest": 2}, "shares_of_the_lowest_empty_state_percent": {"S 3p": 38, "Ge 4s": 32, "Ba 5d": 8, "Ge 4p": 1, "the rest": 22}}, "structure": {"cell": {"a": 9.787, "c": 12.058}, "sites": [["Ba", "2b", "1/3", "2/3", 0], ["Ba", "6c", 0.076, 0.3294, 0.6836], ["Ge", "6c", 0.1154, 0.4459, 0.3524], ["S", "6c", 0.0707, 0.7535, 0.9393], ["S", "6c", 0.0863, 0.4241, 0.1738], ["S", "6c", 0.1147, 0.6635, 0.4164], ["Cl", "2a", 0, 0, 0.2196], ["Cl", "2b", "1/3", "2/3", 0.7411]], "relaxed_in": "r²SCAN+rVV10", "starting_structure": "a measured one from the Crystallography Open Database"}, "ground_state": {"method": "r²SCAN+rVV10", "program": "our DFT code", "energy_above_hull_meV_per_atom": 0, "magnetic_order": "none"}, "notes_on_the_results": {"notes": ["Part of Ge 4p lies far down, among the s bands, which pull its lower mark down to −12.3 eV, and can pull its centre too, which comes out at −5.77 eV, so neither is given as a value.", "Part of S 3p lies far down, among the s bands, which pull its lower mark down to −4.6 eV, so that isn't given as a value.", "The highest energy at which Ba 5p holds most of the states is −10.90 eV, with no empty range between that and the next filled states."]}, "run_times": {"this_property": ["Our DFT code, r²SCAN+rVV10 single point with density of states, 2 runs (36 atoms, 3×3×3 k-mesh, 245-point k-mesh for the density of states): 2.3 to 2.9 min each on 16 vCPUs (AMD EPYC).", "Of these, the runs added for the analysis of the shells (methods run: r²SCAN+rVV10) used 46 vCPU-minutes.", "Of these, the runs added for the analysis of the band edges (methods run: r²SCAN+rVV10) used 37 vCPU-minutes.", "A calculation may also rest on runs that weren't added for it."]}}